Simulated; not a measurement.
{"formula": "FeRh3", "space_group": "I4/mmm", "property": "Bader charges", "method": {"name": "r²SCAN, with Bader's analysis of the density", "program": "our DFT code", "known_error": "In our tests on over 100 crystals, our DFT code's and VASP's mean charges of an element differed by 0.01 e in the median, and by about 0.3 e at most, in perchlorates, where our DFT code's match a calculation with all the electrons."}, "notes": ["A Bader charge is not an oxidation state: in a salt it's usually smaller, and in an alloy it also counts how the atoms share the space.", "Our own script averages the atoms' charges, and gives any maximum of the density on a bond between two like atoms of a non-metal or metalloid to those atoms.", "Electrons between the atoms, as in an electride, count as an atom's unless the density has a maximum there.", "The remaining notes are on the crystal's structure and ground state.", "r²SCAN puts the magnetic metals Cr, Fe and Co too low in energy beside many of their compounds, so one that has been made can seem unstable, most of all where that element is among its competing phases.", "r²SCAN can give a metal moments that are too large, or that the real one lacks, and can choose the wrong order."], "structure": {"cell": {"a": 3.779, "c": 15.119}, "sites": [["Fe", "4e", 0, 0, 0.1239], ["Rh", "4c", 0, 0.5, 0], ["Rh", "4d", 0, 0.5, 0.25], ["Rh", "4e", 0, 0, 0.3744]], "relaxed_in": "r²SCAN", "starting_structure": "a calculated one from the Alexandria database"}, "values": {"mean_charges_e": {"Fe": 0.77, "Rh": -0.26}, "mean_basin_volumes_Å3": {"Fe": 9.9, "Rh": 14.7}}, "ground_state": {"method": "r²SCAN", "program": "our DFT code", "energy_above_hull_meV_per_atom": 23, "magnetic_order": "antiferromagnetic"}, "run_times": {"this_property": ["Our DFT code, r²SCAN single point with Bader charges (16 atoms, 392 k-points, spin-polarised): 28 s on 16 vCPUs (AMD EPYC)."]}}